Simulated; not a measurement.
{"formula": "SrRu4B4", "space_group": "P4_2/n", "property": "Bader charges", "method": {"name": "r²SCAN, with Bader's analysis of the density", "program": "our DFT code", "known_error": "In our tests on over 100 crystals, our DFT code's and VASP's mean charges of an element differed by 0.01 e in the median, and by about 0.3 e at most, in perchlorates, where our DFT code's match a calculation with all the electrons."}, "notes": ["A Bader charge is not an oxidation state: in a salt it's usually smaller, and in an alloy it also counts how the atoms share the space.", "Our own script averages the atoms' charges, and gives any maximum of the density on a bond between two like atoms of a non-metal or metalloid to those atoms.", "Electrons between the atoms, as in an electride, count as an atom's unless the density has a maximum there."], "structure": {"origin_choice": 2, "cell": {"a": 7.541, "c": 4.006}, "sites": [["Sr", "2a", 0.25, 0.25, 0.25], ["Ru", "8g", 0.1061, 0.6415, 0.1398], ["B", "8g", 0.0413, 0.9173, 0.1409]], "relaxed_in": "r²SCAN", "starting_structure": "a calculated one from the Alexandria database"}, "values": {"mean_charges_e": {"Sr": 1.39, "Ru": -0.11, "B": -0.24}, "mean_basin_volumes_Å3": {"Sr": 16.4, "Ru": 15.5, "B": 8.9}}, "ground_state": {"method": "r²SCAN", "program": "our DFT code", "energy_above_hull_meV_per_atom": 32, "magnetic_order": "none"}, "run_times": {"this_property": ["Our DFT code, r²SCAN single point with Bader charges (18 atoms, 400 k-points): 21 s on 16 vCPUs (AMD EPYC)."]}}